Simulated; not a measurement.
{"formula": "CaZrSb", "space_group": "I4/mmm", "property": "Mössbauer parameters", "of": {"nucleus": "121Sb"}, "method": {"name": "r²SCAN+rVV10", "program": "our DFT code", "known_error": "In our tests its isomer shifts missed 16 measured ones by 0.5 mm/s on average, and its quadrupole couplings missed 83 measured ones of various elements, three of them Sb's, by 10% in the median."}, "notes": ["The parameters are for atoms at rest. Velocities are for the γ ray of 37.13 keV. The coupling is eQVzz, for the ground level's tabulated quadrupole moment Q of −543 mb (Stone, IAEA, INDC(NDS)-0833, 2021).", "The isomer shift is against InSb, from the density at the nucleus by a straight line that is fitted to the measured shifts of 16 sites. In our tests that line put InSb itself at +0.47 mm/s, and not at zero. How well it ranks similar crystals hasn't been tested.", "Spin–orbit coupling is left out, which can move the gradients at and beside Sb. In our tests it moved some heavy elements' by next to nothing, and Bi's in Bi₂Se₃ by over half."], "caution": "The crystal's structure or ground state is in some doubt; see the notes after the results.", "values": {"sites": {"Sb": {"isomer_shift_mm_per_s": 1.93, "quadrupole_coupling_mm_per_s": -0.6, "Vzz_1e21_V_per_m2": 1.36, "asymmetry": 0, "Vzz_axis": "along c (towards a neighbouring Ca)"}}}, "structure": {"cell": {"a": 4.368, "c": 16.696}, "sites": [["Ca", "4e", 0, 0, 0.1736], ["Zr", "4c", 0, 0.5, 0], ["Sb", "4e", 0, 0, 0.3707]], "relaxed_in": "r²SCAN+rVV10", "starting_structure": "a calculated one from the Alexandria database"}, "ground_state": {"method": "r²SCAN+rVV10", "program": "our DFT code", "energy_above_hull_meV_per_atom": 72, "magnetic_order": "none"}, "repeats": [{"of": "a Mössbauer calculation", "report": ["Mössbauer parameters of ¹²¹Sb, by VASP in r²SCAN+rVV10, for the crystal at rest and without moments. Every atom is held where it was in our DFT code's calculation of the quadrupole splitting.", "Sb: quadrupole coupling eQVzz −0.63 mm/s, from Vzz = +1.43 along c (towards a neighbouring Ca) and η = 0.", "Vzz is in 10²¹ V/m², and the coupling is for Q = −543 mb.", "Spin–orbit coupling is left out, which can move the gradients at and beside Sb.", "By ABINIT in r²SCAN, with every atom held where it was in our DFT code's calculation, the isomer shift of ¹²¹Sb is +2.14 mm/s at Sb. ABINIT freezes the core electrons, so it has a straight-line calibration of its own, which misses 16 measured sites by 0.62 mm/s on average.", "ABINIT's shift is for our DFT code's structure, and comes from a line of its own, fitted to nearly the same measured crystals. It leaves out the dispersion correction. The number of sites follows from the structure, which the repeat holds, so it isn't checked."]}], "notes_on_the_results": {"notes": ["By Löwdin's projections, Sb's valence shell holds 1.52 s and 4.05 p electrons, of which the p orbital along the axis of Vzz holds 1.36 electrons, and the two across it 1.35 each on average. These counts move charge from anions to cations, so they compare only between sites with like neighbours, and to about 0.03 electron. In our tests an imbalance of under 0.2 electron followed the gradient poorly. In a few test crystals an s electron was worth about −19 mm/s of shift, and a p electron +1.", "The remaining notes are on the crystal's structure and ground state.", "Another structure of this formula, one from OQMD in space group P4/nmm, lies 51 meV per atom below the crystal."]}, "run_times": {"this_property": ["Our DFT code, r²SCAN+rVV10 single point with electric field gradients (6 atoms, 2,700 k-points): 15 s on 16 vCPUs (Intel Xeon).", "Our DFT code, r²SCAN+rVV10 single point with electric field gradients (6 atoms, 1,125 k-points): 22 s on 4 vCPUs (Intel Xeon).", "Our DFT code, r²SCAN+rVV10 single point (6 atoms, 512 k-points, spin-polarised): 87 s on 4 vCPUs (Intel Xeon).", "Together these used 11 vCPU-minutes."]}}